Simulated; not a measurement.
{"formula": "K6InTe4Cl", "space_group": "P6_3mc", "property": "Raman spectrum", "method": {"name": "harmonic modes at Γ, from force constants by displacements in r²SCAN+rVV10, and Born charges and Raman tensors by perturbation theory in r²SCAN, with Placzek's formula for a powder's areas at 532 nm and 300 K, off resonance", "program": "The DFT code, with our own scripts for the modes, their symmetries and their areas", "known_error": "In our tests on 40 insulators, half of 110 measured Raman lines were met within 1.4%, and nine in ten within 7%; the line of largest area was the one that is measured strongest in 8 of 10 crystals (whose spectra we took from memory), and no efficiency was set against a measured one."}, "notes": ["Strongest means of largest area. Widths aren't calculated, and a narrow line may stand taller.", "Only a few kinds of bond are examined in naming a mode's motion, so it may also stretch others.", "Polar modes are given at their transverse frequencies, with only the Raman area that is scattered within about 15 cm⁻¹ of those. Their longitudinal and oblique waves scatter at other frequencies, and are left out of the lines, the total and the shares.", "Stability away from Γ wasn't calculated.", "The values leave out spin–orbit coupling.", "The remaining notes are on the crystal's structure and ground state.", "The gap in r²SCAN+rVV10 is typically 20 to 30% too narrow, by our tests.", "With spin–orbit coupling a gap in r²SCAN+rVV10 is usually too narrow, so it needn't be nearer the real one than the gap without."], "caution": "Some of these results are doubtful; see the notes after them.", "values": {"lines_allowed_by_symmetry": 31, "strongest_line_cm-1": 139, "strongest_line_percent_of_area": 32, "strongest_line_efficiency_1e-9_per_cm_per_sr": 260, "total_efficiency_1e-9_per_cm_per_sr": 810, "lines": [{"frequency_cm-1": 29, "symmetry": "E2", "area_percent_of_strongest": null, "kinetic_energy_and_motion": "Te 79%, K 21%; turns InTe₄ groups"}, {"frequency_cm-1": 37, "symmetry": "E1", "area_percent_of_strongest": null, "kinetic_energy_and_motion": "Te 66%, K 27%; turns InTe₄ groups"}, {"frequency_cm-1": 49, "symmetry": "E2", "area_percent_of_strongest": null, "kinetic_energy_and_motion": "Te 73%, K 16%"}, {"frequency_cm-1": 50, "symmetry": "A1", "area_percent_of_strongest": null, "kinetic_energy_and_motion": "K 59%, Cl 24%"}, {"frequency_cm-1": 53, "symmetry": "E2", "area_percent_of_strongest": 1, "kinetic_energy_and_motion": "Te 64%, In 23%"}, {"frequency_cm-1": 62, "symmetry": "E1", "area_percent_of_strongest": 10, "kinetic_energy_and_motion": "Te 45%, K 43%"}, {"frequency_cm-1": 63, "symmetry": "E1", "area_percent_of_strongest": 41, "kinetic_energy_and_motion": "Te 78%; bends InTe₄ groups"}, {"frequency_cm-1": 70, "symmetry": "E2", "area_percent_of_strongest": 13, "kinetic_energy_and_motion": "K 71%, Cl 15%"}, {"frequency_cm-1": 72, "symmetry": "A1", "area_percent_of_strongest": 44, "kinetic_energy_and_motion": "Te 68%, In 24%; bends InTe₄ groups"}, {"frequency_cm-1": 76, "symmetry": "E1", "area_percent_of_strongest": "<1", "kinetic_energy_and_motion": "Te 73%, In 19%; bends InTe₄ groups"}, {"frequency_cm-1": 79, "symmetry": "E2", "area_percent_of_strongest": 24, "kinetic_energy_and_motion": "Te 50%, K 41%"}, {"frequency_cm-1": 82, "symmetry": "A1", "area_percent_of_strongest": 11, "kinetic_energy_and_motion": "K 89%"}, {"frequency_cm-1": 88, "symmetry": "E2", "area_percent_of_strongest": 1, "kinetic_energy_and_motion": "K 73%, Te 26%"}, {"frequency_cm-1": 89, "symmetry": "E1", "area_percent_of_strongest": 2, "kinetic_energy_and_motion": "K 93%"}, {"frequency_cm-1": 94, "symmetry": "E2", "area_percent_of_strongest": 7, "kinetic_energy_and_motion": "K 83%, Te 16%"}, {"frequency_cm-1": 97, "symmetry": "E1", "area_percent_of_strongest": 2, "kinetic_energy_and_motion": "K 89%"}, {"frequency_cm-1": 103, "symmetry": "E2", "area_percent_of_strongest": 3, "kinetic_energy_and_motion": "K 80%"}, {"frequency_cm-1": 106, "symmetry": "E1", "area_percent_of_strongest": 1, "kinetic_energy_and_motion": "K 80%"}, {"frequency_cm-1": 109, "symmetry": "E2", "area_percent_of_strongest": 1, "kinetic_energy_and_motion": "K 76%, Te 17%"}, {"frequency_cm-1": 110, "symmetry": "A1", "area_percent_of_strongest": 3, "kinetic_energy_and_motion": "K 87%"}, {"frequency_cm-1": 121, "symmetry": "E1", "area_percent_of_strongest": "<1", "kinetic_energy_and_motion": "K 87%"}, {"frequency_cm-1": 124, "symmetry": "A1", "area_percent_of_strongest": 1, "kinetic_energy_and_motion": "K 90%"}, {"frequency_cm-1": 132, "symmetry": "E2", "area_percent_of_strongest": 5, "kinetic_energy_and_motion": "Cl 65%, K 33%"}, {"frequency_cm-1": 135, "symmetry": "A1", "area_percent_of_strongest": 14, "kinetic_energy_and_motion": "Cl 56%, K 32%"}, {"frequency_cm-1": 137, "symmetry": "E2", "area_percent_of_strongest": 2, "kinetic_energy_and_motion": "K 90%"}, {"frequency_cm-1": 139, "symmetry": "E1", "area_percent_of_strongest": 2, "kinetic_energy_and_motion": "K 72%, Cl 21%"}, {"frequency_cm-1": 139, "symmetry": "A1", "area_percent_of_strongest": 100, "kinetic_energy_and_motion": "Te 87%; stretches In–Te symmetrically"}, {"frequency_cm-1": 147, "symmetry": "E1", "area_percent_of_strongest": 5, "kinetic_energy_and_motion": "K 53%, Cl 36%"}, {"frequency_cm-1": 167, "symmetry": "A1", "area_percent_of_strongest": 11, "kinetic_energy_and_motion": "In 51%, Te 45%; stretches In–Te antisymmetrically"}, {"frequency_cm-1": 175, "symmetry": "E2", "area_percent_of_strongest": 6, "kinetic_energy_and_motion": "In 55%, Te 43%; stretches In–Te antisymmetrically"}, {"frequency_cm-1": 184, "symmetry": "E1", "area_percent_of_strongest": 3, "kinetic_energy_and_motion": "In 48%, Te 36%; stretches In–Te antisymmetrically"}], "optical_modes_by_where_symmetry_allows_them": {"Raman": "12E2", "Raman and infrared": "8A1 + 11E1", "neither Raman nor infrared": "3A2 + 9B1 + 3B2"}, "mean_electronic_permittivity": 3.94}, "structure": {"cell": {"a": 11.31, "c": 7.908}, "sites": [["K", "6c", 0.1244, 0.8756, 0], ["K", "6c", 0.4805, 0.5195, 0.2989], ["In", "2b", "1/3", "2/3", 0.6824], ["Te", "2b", "1/3", "2/3", 0.0361], ["Te", "6c", 0.1979, 0.8021, 0.5752], ["Cl", "2a", 0, 0, 0.2571]], "relaxed_in": "r²SCAN+rVV10", "starting_structure": "a measured one from the Crystallography Open Database"}, "ground_state": {"method": "r²SCAN+rVV10", "program": "dft", "energy_above_hull_meV_per_atom": 0, "magnetic_order": "none"}, "notes_on_the_results": {"notes": ["Its lines under 50 cm⁻¹ aren't counted among the strongest, in the shares or in the efficiencies. They lie close to the laser's own line, and their areas go nearly as the inverse square of an unsure frequency. As calculated, and in percent of the strongest line above 50 cm⁻¹, those areas are under 1 at 29, 4 at 37, 13 at 49 and 12 at 50 cm⁻¹.", "In the vibration at 139 cm⁻¹, with the largest move of an atom taken as 0.1 Å, the first-order changes of length include +0.08 to +0.11 Å for In–Te (2.78 to 2.80 Å long), −0.08 to +0.09 Å for K–Cl (3.10 to 3.17 Å long) and −0.08 to +0.07 Å for K–Te (3.45 to 4.10 Å long, and changing most at 3.55).", "For the three strongest lines above 50 cm⁻¹, the sites with at least 15% of the kinetic energy are: Te2 (63%) and Te1 (23%) in the A1 line at 139 cm⁻¹; Te2 (44%), In (24%) and Te1 (24%) in the A1 line at 72 cm⁻¹; Te1 (44%) and Te2 (34%) in the E1 line at 63 cm⁻¹. An element's sites are numbered in the structure's order.", "With a least direct gap of only 2.53 eV in r²SCAN+rVV10, the Raman strengths are rough, and in our test a gap of 1.2 eV gave ZnO the wrong strongest line. They grow fast as a gap narrows, so any error in the gap shows in them, and a laser of 2.33 eV that is near the real gap, or above it, gives other strengths, by resonance.", "The remaining notes are on the crystal's structure and ground state.", "The ground state's band edges weren't searched for again with spin–orbit coupling, so its gap with that may be too wide."]}, "run_times": {"this_property": ["r²SCAN+rVV10 finite-difference Γ-point phonons with their ground state (24 atoms, 36 k-points): 4.9 min on 16 vCPUs (AMD EPYC).", "r²SCAN DFPT permittivity and Born charges with their ground state (24 atoms, 36 k-points, further k-points of its own for the field's response): 41 s on 16 vCPUs (AMD EPYC).", "r²SCAN DFPT Raman tensors and χ⁽²⁾ with their ground state (24 atoms, 12 k-points, further k-points of its own for the field's response): 9.2 min on 16 vCPUs (Intel Xeon).", "Together these used 4.0 vCPU-hours."]}}